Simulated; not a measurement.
{"what": "The passage of one Y atom through monolayer 1H-WS₂ with no defect.", "series": ["Metals through monolayer 1H-WS₂ with no defect (the metal changes)", "Y through openings in monolayer 1H-WS₂ (the opening changes)", "Y through sheets with no defect (the sheet changes)"], "method": "Plane-wave PAW DFT in our DFT code, with a smooth cutoff about 330 eV, Gaussian smearing of 0.01 eV, a dipole correction and a search for lower electronic states at each minimum and top. Structures, and every value that names no other method, are from r²SCAN+rVV10 on Γ alone, at its own lattice constant. The values of HSE06+rVV10, rev-vdW-DF2, RPBE are single points at those structures, and not their own minima or saddles. HSE06's rVV10 has our DFT code's own fitted damping. RPBE has no dispersion. Each value under energies includes the change that r²SCAN+rVV10 gave on a Γ-centred 3×3 k-mesh. The periodic cell is neutral, with one guest, and the sheet free-standing, with no substrate, metal film or field. Energies are static, with no zero-point or thermal terms, and with collinear spin and no spin–orbit coupling.", "search": "The learned potential PET-MAD-S 1.6 proposed the structures: it dropped the atom on up to ten spots of each face (or of one, where they're alike) and put it at 16 random places in the sheet, all within 2.4 Å of the cell's middle, and relaxed 8 ways through, of which 1 had its minima relaxed in DFT. The minima and tops given here were then relaxed in r²SCAN+rVV10, with every atom free and the cell fixed, the tops by a climbing elastic band. The atom was also dropped on any of the usual sites that those lacked in r²SCAN+rVV10 itself. The path is the lowest over all those hops, which may be joined through copies by symmetry. Hops that looked far lower than the highest weren't climbed. No path was tried on which the atom stays behind in place of one of the sheet's, so a lower route may exist.", "lab_check": "The barriers are unchecked, as we found no measured one for a metal's passage through a known opening. Against related measurements, mostly on supported sheets or bulk crystals, r²SCAN+rVV10 missed two of our marks. Taking a top under the free atom's energy plus 0.3 eV as passable, it gave 4 of 5 reported outcomes (3 of them inferred with DFT's help), but not the only one that was blocked, Au at bilayer silica. For K on graphene it gave a binding 46% (0.46 eV) stronger, and a height just over 7% lower, than those on graphite, against marks of 25% and 7%. It met our marks on 6 bond lengths in graphene's holes (1.2% off on average; 4 are EXAFS fits of N-doped carbon powders) and on adatoms' sites and magnetism (5 of 6 right, but not Co's site).", "known_errors": "The search can miss a lower path or minimum. A second one, with other random starts and twice the effort, moved 5 of 58 random cases' barriers by over 0.1 eV: one down by 0.4 eV (53%), and four up by 8 to 14%. Another learned potential led DFT to a barrier over 0.1 eV lower in 2 of 27 (by 4 to 5%), and to such a deeper minimum in 1 of 28 (by 7% of its binding). Cells about twice as large moved 10 barriers by 0.05 eV on average (1.5% of their mean, but 45% of the smallest), and their binding energies by up to 7%, though the cases that depend most on the k-mesh weren't among them. In 4 cases VASP, on the same structures, differed by up to 0.02 eV in the barrier (at most 8%) and up to 0.13 eV in the binding energy (29% of that one).", "definitions": "A minimum counts if the guest has pulled none of the sheet's atoms from its place, or else only where no other was found. A landing is the lowest such one that an atom dropped from that side relaxed into, which can lie within the sheet, or at which the proposed paths stopped at over 2.1 Å from the middle on that side, if the way from there has the same top. A barrier is the path's top over that landing, so it leaves out the energy to get away again afterwards. The binding energy is the free atom's and the empty sheet's, less that of the deepest minimum that counts, which needn't lie on the path. A height is over the sheet's middle plane, as that lies about the atom. The solid metal is hcp Y.", "empty_sheet": {"cell": "W27S54", "unstrained_lattice_constant_A": 3.17, "faces_are_alike": true, "widest_straight_channel_radius_to_the_nuclei_A": 1.83, "cell_moment_muB": {"r²SCAN+rVV10": 0.0, "HSE06+rVV10": 0.0, "rev-vdW-DF2": 0.0, "RPBE": 0.0}, "highest_filled_and_lowest_empty_level_from_the_upper_vacuum_eV": {"r²SCAN+rVV10": [-5.95, -3.98], "HSE06+rVV10": [-6.19, -3.83]}}, "free_atom_moment_muB": {"r²SCAN+rVV10": 1.0, "HSE06+rVV10": 1.0, "rev-vdW-DF2": 1.0, "RPBE": 1.0}, "outcome": "In r²SCAN+rVV10 the cell's moment is 3 μB at the upper landing and 1 at the top, so the barrier assumes that the spin changes freely on the way.", "energies": {"barrier_from_above_eV": {"r²SCAN+rVV10": 5.4, "HSE06+rVV10": 4.9, "rev-vdW-DF2": 5.47, "RPBE": 5.95}, "binding_energy_eV": {"r²SCAN+rVV10": 1.98, "HSE06+rVV10": 1.84, "rev-vdW-DF2": 1.93, "RPBE": 1.23}, "top_over_the_free_atom_eV": {"r²SCAN+rVV10": 3.42, "HSE06+rVV10": 3.06, "rev-vdW-DF2": 3.55, "RPBE": 4.72}, "deepest_minimum_over_the_solid_metal_eV": {"r²SCAN+rVV10": 2.36}, "top_over_the_solid_metal_eV": {"r²SCAN+rVV10": 7.76}}, "agreement": {"barrier_from_above": "The 4 functionals span 1.05 eV (19% of r²SCAN+rVV10's value), and agree on the sign.", "binding_energy": "The 4 functionals span 0.75 eV (38% of r²SCAN+rVV10's value), and agree on the sign.", "top_over_the_free_atom": "The 4 functionals span 1.66 eV (49% of r²SCAN+rVV10's value), and agree on the sign."}, "rates": {"about": "log₁₀ of the passages a second of an atom at the upper landing, by Arrhenius's law with an assumed, and not calculated, attempt frequency of 10¹³ per second. It leaves out getting away on the far side, and the atom's leaving by easier ways.", "at_100_C": {"r²SCAN+rVV10": -59.9, "HSE06+rVV10": -53.2, "rev-vdW-DF2": -60.9, "RPBE": -67.4, "spread_in_decades": 14.2}, "at_400_C": {"r²SCAN+rVV10": -27.4, "HSE06+rVV10": -23.7, "rev-vdW-DF2": -28.0, "RPBE": -31.5, "spread_in_decades": 7.9}}, "landing_from_above": {"height_A": 3.48, "nearest_neighbours_A": {"S": [2.66, 2.66, 2.66], "W": [3.48]}, "guest_hirshfeld_moment_muB": 1.43, "guest_bader_charge_e": 1.11, "largest_move_of_a_sheet_atom_A": 0.04, "cell_moment_muB": {"r²SCAN+rVV10": 3.0, "HSE06+rVV10": 3.0, "rev-vdW-DF2": 3.0, "RPBE": 3.0}, "highest_filled_and_lowest_empty_level_from_the_upper_vacuum_eV": {"r²SCAN+rVV10": [-3.81, -3.56], "HSE06+rVV10": [-3.92, -3.44]}}, "top_of_the_path": {"height_A": 0.0, "nearest_neighbours_A": {"W": [2.46, 2.73, 2.98, 3.12, 3.56], "S": [2.47, 2.47, 2.81, 2.81, 3.06, 3.06]}, "guest_hirshfeld_moment_muB": 0.14, "guest_bader_charge_e": 1.52, "sheet_bonds_opened": ["S–W from 2.41 to 4.49 Å", "S–W from 2.41 to 4.49 Å"], "sheet_bonds_made": ["S–W from 3.98 to 2.45 Å", "S–W from 3.98 to 2.45 Å"], "largest_move_of_a_sheet_atom_A": 1.74, "cell_moment_muB": {"r²SCAN+rVV10": 1.0, "HSE06+rVV10": 1.0, "rev-vdW-DF2": 1.0, "RPBE": 1.0}, "highest_filled_and_lowest_empty_level_from_the_upper_vacuum_eV": {"r²SCAN+rVV10": [-5.24, -4.57], "HSE06+rVV10": [-5.57, -4.39]}, "energy_of_bending_the_sheet_alone_eV": 9.67}, "path": {"about": "From above to below, in r²SCAN+rVV10, without the finer mesh. Energies count from the landing from above, and the images' include the smearing's entropy.", "steps": [{"minimum_eV": 0.0, "height_A": 3.48, "nearest_neighbours_A": {"S": [2.66, 2.66, 2.66], "W": [3.48]}}, {"hop": "climbed", "top_eV": 5.28, "images_height_A": [3.48, 3.14, 2.65, 2.11, 1.44, 0.96, 0.28, 0.0, 0.0], "images_eV": [0.0, 0.27, 0.74, 2.62, 4.02, 4.84, 5.21, 5.28, 5.19], "images_cell_moment_muB": [3.0, 1.0, 1.0, 1.0, 1.0, 1.0, 1.0, 1.0, 1.0]}, {"minimum_eV": 5.19, "height_A": 0.0, "nearest_neighbours_A": {"S": [2.48, 2.48, 2.79, 2.79, 3.06, 3.06], "W": [2.49, 2.6, 2.98, 3.1]}}, {"hop": "a copy of another by symmetry", "top_eV": 5.28, "images_height_A": [-0.0, -0.0, -0.28, -0.96, -1.44, -2.11, -2.65, -3.14, -3.48], "images_eV": [5.19, 5.28, 5.21, 4.84, 4.02, 2.62, 0.74, 0.27, 0.0], "images_cell_moment_muB": [1.0, 1.0, 1.0, 1.0, 1.0, 1.0, 1.0, 1.0, 3.0]}, {"minimum_eV": 0.0, "height_A": -3.48, "nearest_neighbours_A": {"S": [2.66, 2.66, 2.66], "W": [3.48]}}]}, "structures": {"about": "Cartesian positions in Å, from r²SCAN+rVV10, of the guest and of 24 of the sheet's atoms about its way.", "cell": [[14.265, 8.236, 0.0], [-14.265, 8.236, 0.0], [0.0, 0.0, 17.0]], "empty": ["W 3.17 1.83 0.00", "S -3.17 3.66 1.56", "S -3.17 3.66 -1.56", "W 0.00 1.83 0.00", "S 1.59 0.92 1.56", "S 1.59 0.92 -1.56", "W -1.58 4.58 0.00", "S 0.00 3.66 1.56", "S 0.00 3.66 -1.56", "W 1.59 4.58 0.00", "S 3.17 3.66 1.56", "W -1.58 -0.92 0.00", "S 0.00 -1.83 1.56", "S 0.00 -1.83 -1.56", "W 1.59 -0.92 0.00", "S 3.17 -1.83 1.56", "S 3.17 -1.83 -1.56", "S -3.17 -1.83 1.56", "S -3.17 -1.83 -1.56", "S -4.76 0.92 1.56", "S -4.76 0.92 -1.56", "W -3.17 1.83 0.00", "S -1.58 0.92 1.56", "S -1.58 0.92 -1.56"], "landing_from_above": ["Y 0.00 1.83 3.51", "W 3.18 1.85 0.00", "S -3.17 3.66 1.58", "S -3.18 3.66 -1.57", "W 0.00 1.83 0.03", "S 1.60 0.90 1.60", "S 1.58 0.92 -1.54", "W -1.60 4.57 0.00", "S 0.00 3.68 1.60", "S 0.00 3.65 -1.54", "W 1.60 4.58 0.00", "S 3.17 3.66 1.58", "W -1.58 -0.93 0.00", "S 0.00 -1.83 1.58", "S 0.00 -1.84 -1.57", "W 1.58 -0.93 0.00", "S 3.17 -1.84 1.56", "S 3.17 -1.83 -1.57", "S -3.17 -1.84 1.56", "S -3.17 -1.83 -1.57", "S -4.76 0.92 1.56", "S -4.76 0.92 -1.57", "W -3.18 1.85 0.00", "S -1.60 0.90 1.60", "S -1.58 0.92 -1.54"], "top_of_the_path": ["Y -0.75 1.72 0.00", "W 3.62 1.54 0.00", "S -3.14 3.58 1.52", "S -3.14 3.58 -1.52", "W 1.51 2.69 0.00", "S 1.73 0.88 1.56", "S 1.73 0.88 -1.56", "W -1.60 4.73 0.00", "S 0.08 3.91 1.57", "S 0.08 3.91 -1.57", "W 1.61 5.12 0.00", "S 3.16 3.65 1.53", "W -1.76 -1.08 0.00", "S -0.05 -1.82 1.55", "S -0.05 -1.82 -1.55", "W 1.58 -0.97 0.00", "S 3.20 -1.85 1.56", "S 3.20 -1.85 -1.56", "S -3.33 -1.96 1.57", "S -3.33 -1.96 -1.57", "S -4.98 0.80 1.60", "S -4.98 0.80 -1.60", "W -3.48 1.66 0.00", "S -2.06 0.61 1.77", "S -2.06 0.61 -1.77"]}, "run_times": ["relaxation with r²SCAN+rVV10 in our DFT code (3 atoms): 5 s on 8 vCPUs (AMD EPYC).", "starting structures, relaxed by the learned potential PET-MAD-S 1.6 (81 atoms): 47 s on 4 vCPUs (AMD EPYC).", "r²SCAN+rVV10 relaxations in our DFT code, with searches for lower electronic states, 7 runs (81 to 82 atoms): 54 to 770 s each on 16 vCPUs (AMD EPYC).", "a search for resting places and paths, by the learned potential PET-MAD-S 1.6 (82 atoms): 1,305 s on 8 vCPUs (AMD EPYC).", "r²SCAN+rVV10 climbing elastic band in our DFT code, with a search for lower electronic states at its top (82 atoms): 934 s on 16 vCPUs (AMD EPYC).", "single points in our DFT code, with searches for lower electronic states, by r²SCAN+rVV10, rev-vdW-DF2, RPBE, 4 runs (1 to 82 atoms): 49 to 511 s each on 16 vCPUs (AMD EPYC).", "HSE06+rVV10 single point in our DFT code, started from r²SCAN+rVV10's, with searches for lower electronic states, 4 runs (1 to 82 atoms): 14 to 37 s each on one H200.", "single points in our DFT code, with searches for lower electronic states, by r²SCAN+rVV10 (81 atoms): 125 s on 16 vCPUs (AMD EPYC).", "r²SCAN+rVV10 relaxation of the solid metal in our DFT code (2 atoms): 35 s on 8 vCPUs (AMD EPYC)."]}